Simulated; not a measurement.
{"title": "The residual resistivity of NiSi2 (fluorite) with F on sites of Si, 2.9 for each 100 of all its sites, which is 4% of its Si sites", "composition, at.%": {"Ni": 33.3, "Si": 63.8, "F": 2.9}, "the perfect crystal": "NiSi2 (fluorite), Fm-3m (225)", "series": ["The residual resistivity of NiSi2 (fluorite) with F on sites of Si", "The residual resistivity of NiSi2 (fluorite) with defects, about 3 for each 100 of all the crystal's sites", "The residual resistivity of silicides with F on sites of Si, about 3 for each 100 of all the crystal's sites"], "method": "The Kubo–Greenwood formula, summed by our own script on the levels and velocities of plane-wave PAW DFT in VASP 6.6.1, in r²SCAN, PBEsol and LDA, all on structures that PBEsol relaxed at 520 eV on 2×2×2 k-points. Each method has one self-consistent run on each cell, on 8 other inequivalent k-points, at 400 eV, with a Gaussian smearing of 0.1 eV and the PBE PAW datasets F, Si and Ni. These cells have no spin, since PBEsol, begun with parallel moments, had kept none over 0.15 μB by the end of its relaxation, though its iterations can lose weak ones. A periodic cell conducts perfectly by itself, so each one's conductivity, as a mean over directions, was summed with an added scattering rate η of 0.1 to 0.5 eV (a Lorentzian's half width), and fitted to 1/(ρ + aη) + cη. The result is the cells' mean ρ, and the extrapolation is our own. The atoms are at rest, so it leaves out phonons, as well as grain boundaries, surfaces, spin–orbit coupling and localisation beyond the cell.", "structures found by": "Three supercells of different shapes each had 69 Ni and 138 Si sites. In each, 6 random Si atoms were replaced by F. Each cell was shaken and relaxed on the learned potential PET-MAD, and PBEsol then relaxed its atoms and its cell. The disorder is frozen in, and wasn't annealed. We didn't calculate whether the crystal would hold so much, or would hold it in this form, so a real film may instead have other defects, clusters or a second phase.", "our tests": "We compared about 680 of our results with about 3 defects for each 100 sites, in PBEsol, with the dilute limit by another method and program, which they needn't match exactly. In hosts with ample carriers, about 530 defects with no spin gave a median of 0.99 times that limit, with four fifths between 0.78 and 1.22 times, and all between 0.3 and 2.5. Another 70 weak scatterers, whose limit is under 5 µΩ·cm, gave 0.8 to 2.3 times, and 34 that were run with spin 0.2 to 1.9. In semimetals and other hosts with few carriers, 46 gave 0.1 to 3.3 times. That leaves out the cases that we call unresolved and ten whose guests lay in another place, and no larger amount was compared. The functionals share these errors, so their spread is no bound on them.", "lab check": "This method narrowly passed its lab check on crystals. r²SCAN (or PBEsol, for three with moments) was off by a factor of 1.32 on average, where our limit for passing is 1.35, against the measured residual resistivities of 21 crystals with 2 to 26% of vacancies or solutes. It gave 0.6 to 1.3 times the measured value, but 3.5 times for one nitride whose perfect crystal is unstable. It put in the right order all ten pairs that differ only in amount, and whose measured values differ by over 20%. None had interstitials or exchanged atoms, and none was of NiAl, TiN, Ru, Mo, Rh or Ir.", "doubts": ["Some of these results are doubtful; see the notes after them."], "results": {"r²SCAN": {"the residual resistivity, in µΩ·cm": 88.5, "the same from each cell alone, µΩ·cm": [77.7, 93.3, 94.6], "the same from η of 0.2 to 0.6 eV, µΩ·cm": 93.1, "the same for the perfect crystal, which should give zero, µΩ·cm": 1.5, "states at the Fermi level, per eV and atom": 0.24, "the perfect crystal's states there": 0.26}, "PBEsol": {"the residual resistivity, in µΩ·cm": 72.4, "the same from each cell alone, µΩ·cm": [68.3, 75.0, 73.9], "the same from η of 0.2 to 0.6 eV, µΩ·cm": 76.9, "the same for the perfect crystal, which should give zero, µΩ·cm": 0.9, "states at the Fermi level, per eV and atom": 0.28, "the perfect crystal's states there": 0.3}, "LDA": {"the residual resistivity, in µΩ·cm": 69.2, "the same from each cell alone, µΩ·cm": [67.1, 71.6, 68.9], "the same from η of 0.2 to 0.6 eV, µΩ·cm": 73.6, "the same for the perfect crystal, which should give zero, µΩ·cm": 0.8, "states at the Fermi level, per eV and atom": 0.28, "the perfect crystal's states there": 0.31}}, "the methods' range, as % of their mean": 25, "the resistivity over the number of defects for each 100 of all the sites, µΩ·cm": {"r²SCAN": 31, "PBEsol": 25, "LDA": 24}, "each element's rough share of the states at the Fermi level within the atoms' spheres, in r²SCAN, %": {"Ni": 67, "Si": 32, "F": 1}, "the relaxed cells, in PBEsol": {"density, g/cm³": 4.83, "the perfect crystal's density, g/cm³": 4.87, "swelling over the perfect crystal with as many sites, % by volume (unsure by 0.5 points or more)": 0.1, "the largest principal strain of any cell against the perfect crystal, at equal volumes, % (unsure by up to 2 points)": 0.9, "rms move of the atoms from their sites, Å": 0.23, "shortest and typical distance from an atom of the first element to the nearest of the second, Å": {"F–F": [2.31, 2.95], "F–Ni": [1.94, 2.09], "F–Si": [1.67, 1.73], "Ni–Ni": [3.51, 3.72], "Ni–Si": [2.15, 2.3], "Si–Si": [2.48, 2.64]}}, "the first cell": {"vectors, Å": [[5.364, -8.011, 8.059], [-10.812, -8.124, -2.743], [8.056, -8.098, -10.838]], "atoms, Å": [["F", 2.54, -14.8, -9.47], ["F", -1.44, -19.19, -4.19], ["F", 0.77, -12.01, 2.68], ["F", 1.29, -12.15, 0.02], ["F", -1.08, -13.09, 4.06], ["F", -3.0, -6.69, 1.35], ["Si", 3.91, -12.09, -6.78], ["Si", 3.97, -12.09, -9.48], ["Si", 6.71, -9.42, -6.81], ["Si", 6.71, -9.44, -9.48], ["Si", -1.25, -14.86, -9.52], ["Si", 1.28, -17.5, -6.89], ["Si", 3.99, -14.82, -4.16], ["Si", 3.98, -14.81, -6.78], ["Si", 6.65, -12.16, -4.16], ["Si", 6.72, -12.09, -6.78], ["Si", -1.43, -17.55, -6.87], ["Si", -1.39, -17.54, -9.54], ["Si", 1.3, -14.85, -6.85], ["Si", 3.98, -17.49, -4.17], ["Si", 6.68, -14.75, -1.41], ["Si", 6.69, -14.82, -4.13], ["Si", 9.37, -12.11, -4.11], ["Si", 1.28, -17.52, -4.13], ["Si", 6.64, -17.45, -1.44], ["Si", 4.01, -6.72, -6.82], ["Si", 9.38, -14.62, -1.41], ["Si", 1.31, -20.23, -1.41], ["Si", 1.28, -20.19, -4.13], ["Si", 3.97, -17.46, -1.43], ["Si", -1.38, -12.17, -9.49], ["Si", 1.29, -9.42, -6.79], ["Si", -1.4, -14.85, -6.87], ["Si", 1.31, -12.13, -3.97], ["Si", 1.3, -12.14, -6.79], ["Si", 4.01, -9.39, -4.12], ["Si", 3.98, -9.41, -6.82], ["Si", -4.09, -14.85, -6.85], ["Si", -4.09, -14.85, -9.54], ["Si", -1.37, -12.13, -6.79], ["Si", 1.25, -14.83, -4.16], ["Si", 3.99, -12.11, -1.43], ["Si", 3.96, -12.11, -4.11], ["Si", 6.68, -9.42, -1.46], ["Si", 6.63, -9.36, -4.18], ["Si", -1.43, -14.83, -4.16], ["Si", 1.34, -17.43, -1.43], ["Si", 3.98, -14.75, 1.29], ["Si", 3.95, -14.77, -1.46], ["Si", 6.64, -12.05, 1.29], ["Si", 6.64, -12.1, -1.47], ["Si", -1.41, -17.54, -1.47], ["Si", -1.41, -17.46, -4.15], ["Si", 1.29, -14.76, -1.47], ["Si", 6.63, -14.75, 1.27], ["Si", -6.81, -12.17, -6.87], ["Si", 9.38, -12.06, 1.26], ["Si", -4.09, -9.46, -6.82], ["Si", -4.11, -12.16, -6.85], ["Si", -1.36, -9.48, -4.11], ["Si", -1.36, -9.49, -6.8], ["Si", 1.31, -6.74, -4.12], ["Si", -1.38, -12.16, -4.15], ["Si", 1.32, -9.47, -1.42], ["Si", 1.33, -9.45, -4.1], ["Si", 3.99, -6.71, -1.43], ["Si", 3.98, -6.73, -4.11], ["Si", -4.11, -12.16, -4.17], ["Si", -1.43, -14.84, -1.48], ["Si", 4.03, -9.34, 1.25], ["Si", 3.99, -9.39, -1.41], ["Si", -4.12, -14.84, -1.51], ["Si", -4.11, -14.84, -4.17], ["Si", -1.36, -12.15, -1.44], ["Si", 1.33, -14.89, 1.18], ["Si", 4.0, -12.03, 3.96], ["Si", 3.94, -12.04, 1.29], ["Si", 6.68, -9.35, 4.01], ["Si", 6.67, -9.38, 1.27], ["Si", -1.49, -14.87, 1.14], ["Si", 1.28, -4.03, -4.09], ["Si", -6.81, -9.49, -4.13], ["Si", -1.46, -17.48, 1.23], ["Si", -4.08, -6.83, -4.15], ["Si", -4.11, -9.47, -4.14], ["Si", -1.43, -6.78, -1.45], ["Si", -1.41, -6.76, -4.12], ["Si", 1.3, -4.06, -1.38], ["Si", -4.11, -12.15, -1.5], ["Si", -1.37, -9.48, 1.28], ["Si", -1.32, -9.55, -1.5], ["Si", 1.31, -6.75, 1.31], ["Si", 1.28, -6.75, -1.43], ["Si", -6.8, -12.17, -1.44], ["Si", -6.82, -12.16, -4.17], ["Si", -4.13, -9.51, -1.47], ["Si", -1.48, -12.18, 1.17], ["Si", 1.31, -9.31, 4.02], ["Si", 1.31, -9.41, 1.29], ["Si", 4.02, -6.65, 4.01], ["Si", 4.0, -6.68, 1.28], ["Si", -4.05, -12.11, 1.25], ["Si", -1.49, -14.81, 4.07], ["Si", -4.07, -4.08, -1.3], ["Si", 1.47, -11.78, 4.19], ["Si", 4.0, -9.34, 6.71], ["Si", 4.06, -9.27, 4.05], ["Si", -4.11, -14.74, 3.99], ["Si", -4.12, -14.78, 1.24], ["Si", -9.48, -9.46, -4.1], ["Si", -6.8, -6.75, -1.34], ["Si", -6.79, -9.47, -1.42], ["Si", -4.1, -6.79, -1.43], ["Si", 6.69, -12.14, -9.46], ["Si", -1.42, -4.06, -1.4], ["Si", -9.46, -9.48, -1.41], ["Si", -4.08, -9.47, 1.23], ["Si", 6.66, -14.82, -6.83], ["Si", -1.31, -6.85, 1.2], ["Si", 9.4, -12.12, -6.77], ["Si", 1.28, -4.04, 1.31], ["Si", 1.32, -17.52, -9.55], ["Si", -4.06, -12.09, 3.98], ["Si", 6.68, -17.47, -4.08], ["Si", -1.38, -9.54, 4.0], ["Si", 9.4, -14.74, -4.07], ["Si", 1.28, -6.7, 3.99], ["Si", 1.32, -20.19, -6.84], ["Si", -6.8, -12.1, 1.25], ["Si", 4.04, -17.53, -6.87], ["Si", 6.64, -20.17, -4.14], ["Si", 4.01, -9.43, -9.48], ["Si", 9.4, -17.39, -4.07], ["Si", 12.09, -14.74, -1.41], ["Si", 12.1, -14.74, -4.14], ["Si", 3.92, -20.14, -4.11], ["Si", -1.44, -14.92, -12.15], ["Si", 1.28, -12.18, -9.52], ["Ni", -0.07, -16.29, -10.92], ["Ni", 2.66, -13.47, -10.89], ["Ni", 5.38, -10.77, -10.83], ["Ni", -0.05, -18.9, -8.21], ["Ni", 2.68, -16.23, -8.15], ["Ni", 5.32, -13.31, -8.0], ["Ni", 8.07, -10.78, -8.13], ["Ni", 2.63, -18.8, -5.52], ["Ni", 5.36, -16.18, -5.47], ["Ni", 8.04, -13.49, -5.48], ["Ni", 5.28, -18.79, -2.77], ["Ni", 8.04, -16.08, -2.72], ["Ni", 10.81, -13.43, -2.8], ["Ni", -2.72, -13.54, -10.83], ["Ni", -2.75, -16.18, -8.22], ["Ni", -0.06, -13.45, -8.11], ["Ni", 2.6, -10.73, -8.16], ["Ni", 5.37, -8.08, -8.15], ["Ni", -0.1, -16.21, -5.5], ["Ni", 2.61, -13.47, -5.42], ["Ni", 5.32, -10.76, -5.48], ["Ni", 0.1, -18.82, -2.64], ["Ni", 2.64, -16.15, -2.83], ["Ni", 5.32, -13.5, -2.82], ["Ni", 7.86, -10.73, -2.95], ["Ni", 5.3, -16.11, -0.08], ["Ni", 7.95, -13.41, -0.02], ["Ni", -5.46, -13.55, -8.16], ["Ni", -2.73, -10.81, -8.14], ["Ni", -2.76, -13.49, -5.51], ["Ni", 0.0, -10.79, -5.44], ["Ni", 2.65, -8.07, -5.47], ["Ni", -2.78, -16.21, -2.83], ["Ni", -0.12, -13.53, -2.82], ["Ni", 2.72, -10.71, -2.78], ["Ni", 5.35, -8.03, -2.76], ["Ni", -0.09, -16.2, -0.15], ["Ni", 2.7, -13.5, -0.08], ["Ni", 5.33, -10.72, -0.07], ["Ni", 5.32, -13.41, 2.65], ["Ni", 7.99, -10.69, 2.65], ["Ni", -5.47, -10.81, -5.51], ["Ni", -2.69, -8.19, -5.46], ["Ni", -5.47, -13.49, -2.84], ["Ni", -2.76, -10.83, -2.84], ["Ni", -0.03, -8.08, -2.79], ["Ni", 2.63, -5.37, -2.77], ["Ni", -2.83, -13.51, -0.2], ["Ni", -0.06, -10.76, -0.08], ["Ni", 2.66, -8.01, -0.08], ["Ni", -2.8, -16.11, 2.62], ["Ni", -0.11, -13.74, 2.36], ["Ni", 2.81, -10.52, 2.71], ["Ni", 5.37, -7.99, 2.63], ["Ni", 5.34, -10.7, 5.36], ["Ni", -8.15, -10.85, -2.78], ["Ni", -5.47, -8.14, -2.8], ["Ni", -2.77, -5.4, -2.81], ["Ni", -5.45, -10.85, -0.12], ["Ni", -2.68, -8.3, -0.26], ["Ni", -0.08, -5.42, -0.05], ["Ni", -5.44, -13.43, 2.58], ["Ni", -2.75, -10.79, 2.59], ["Ni", -0.08, -8.05, 2.66], ["Ni", 2.64, -5.36, 2.65], ["Ni", -2.93, -13.46, 5.47], ["Ni", 0.04, -10.62, 5.5], ["Ni", 2.67, -7.97, 5.37], ["Ni", 8.05, -8.1, -10.84]]}, "notes_on_the_results": {"doubts": ["In the relaxation up to 6 of a cell's atoms on sites moved by over 0.6 Å, so many of its defects may have changed their form, and the name says only how they began.", "A relaxation stopped early, with forces of up to 0.09 eV/Å and pressures of up to 0.4 GPa."]}, "run_times": ["relaxations with the learned potential PET-MAD, and not DFT, 4 runs (207 atoms): 50 to 575 s each on 4 vCPUs (AMD EPYC).", "PBEsol test for moments, in VASP, 4 runs (207 atoms): 1,324 to 2,199 s each on 32 vCPUs (AMD EPYC, Intel Xeon).", "PBEsol relaxation, in VASP, 9 runs (207 atoms): 617 to 8,852 s each on 32 vCPUs (AMD EPYC, Intel Xeon).", "r²SCAN single point with optical matrix elements, in VASP, 6 runs (207 atoms): 1,464 to 4,071 s each on 32 vCPUs (AMD EPYC, Intel Xeon).", "PBEsol single point with optical matrix elements, in VASP, 6 runs (207 atoms): 966 to 1,868 s each on 32 vCPUs (AMD EPYC, Intel Xeon).", "LDA single point with optical matrix elements, in VASP, 6 runs (207 atoms): 966 to 2,823 s each on 32 vCPUs (AMD EPYC, Intel Xeon)."]}